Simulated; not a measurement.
{"formula": "CaMgSe2", "space_group": "R-3m", "property": "point defect", "of": {"defect": "Se vacancy"}, "method": {"name": "HSE06 supercell at one k-point, with the atoms held where r²SCAN left them after a search in PBEsol, and corrected for its size", "program": "VASP 6.6.1, with our DFT code for the band gap and the permittivities, and pydefect 0.10.1 for the correction", "known_error": "Seven anion vacancies' levels were 0.5 eV from measured ones on average."}, "notes": ["Charges from +2 to 0 were calculated, in a supercell of 48 atoms whose images lie 10.7 Å apart. There, at one mean-value k-point, away from Γ, VASP relaxed seven defect structures with PBEsol, and then, with r²SCAN, the best at each charge that the defect held. A relaxation stops, often at its first step in the second functional, once it is predicted to gain under 4 meV more in the first or 8 meV in the second, and that gain is counted. One that runs out of steps may have up to 50 meV left. The size correction (after Kumagai and Oba) uses a static permittivity of 13.6 to 13.7 by axis.", "The remaining notes are on the crystal's structure and ground state.", "The gap in r²SCAN is typically 20 to 30% too narrow, by our tests."], "caution": "Some of these results are doubtful; see the notes after them.", "values": {"host_band_gap_eV": 3.37, "stable_charges": [2, 1, 0], "further_charges_may_be_stable": true, "transition_levels": [{"charges": "+2/+1", "above_valence_band_eV": 1.73, "below_conduction_band_eV": 1.64}, {"charges": "+1/0", "above_valence_band_eV": 2.34, "below_conduction_band_eV": 1.03}]}, "structure": {"cell": {"a": 4.034, "c": 19.771}, "sites": [["Ca", "3a", 0, 0, 0], ["Mg", "3b", 0, 0, 0.5], ["Se", "6c", 0, 0, 0.2433]], "relaxed_in": "r²SCAN", "starting_structure": "a calculated one from the Alexandria database"}, "ground_state": {"method": "r²SCAN", "program": "our DFT code", "energy_above_hull_meV_per_atom": 27, "magnetic_order": "none"}, "notes_on_the_results": {"notes": ["VASP then ran HSE06 on three of the defect's structures and on the perfect cell, with the atoms held. Those are the states that were stable in r²SCAN or might become so, and the hybrid hasn't tested any other charge. The valence-band top is the perfect cell's highest level, moved by r²SCAN's step from its k-point to the true top, and the gap of 3.4 eV is HSE06's by our DFT code.", "As the Fermi level rises through the gap, the defect's charge goes from +2 to +1, then 0. (+2/+1) lies 1.73 eV above the valence-band top and 1.64 eV below the conduction-band bottom. (+1/0) lies 2.34 eV above the valence-band top and 1.03 eV below the conduction-band bottom. No negative state was found to be stable in the gap.", "Counting from the valence-band top, the study from r²SCAN's energies, in the same gap, has (+2/+1) at 1.69 eV; (+1/0) at 2.38 eV.", "At a charge of +2, its 3 nearest Mg (at first 2.78 Å away) move about 0.35 Å outwards, and its 3 nearest Ca (at first 2.93 Å away) move about 0.25 Å outwards. At a charge of +1, with one unpaired electron and 43% of the atoms' spin on three Ca, its 3 nearest Mg (at first 2.78 Å away) move about 0.2 Å outwards, and its 3 nearest Ca (at first 2.93 Å away) move by under 0.05 Å on average. At a charge of 0, its 3 nearest Mg (at first 2.78 Å away) move about 0.1 Å inwards, and its 3 nearest Ca (at first 2.93 Å away) move about 0.05 Å inwards.", "No run was made at a negative charge, since the search stops where PBEsol shows no level of the defect's own for more electrons, so such a state isn't ruled out.", "HSE06 often makes so wide a gap too narrow, by a few tenths of an eV or, in the widest, by over 2 eV, so levels may lie further from one edge or both than is given, and one just inside the true gap may be missed."]}, "run_times": {"this_property": ["Our DFT code, r²SCAN single point (4 atoms, 108 k-points): 3 s on 4 vCPUs (Intel Xeon).", "Our DFT code, HSE06 single point (4 atoms, 108 k-points): 6 s on 16 vCPUs (Intel Xeon).", "Our DFT code, r²SCAN single point with band energies (4 atoms, 196 k-points, bands at 4 k-points): 4 s on 4 vCPUs (Intel Xeon).", "Our DFT code, r²SCAN DFPT Γ-point phonons, permittivity and Born charges with their ground state (4 atoms, 108 k-points, further k-points of its own for the field's response): 26 s on 4 vCPUs (AMD EPYC).", "pydefect, finite-size charge corrections, 8 runs: 2 to 4 s each on 4 vCPUs, summing to 23 s.", "Its runs, timed or not, include those on the perfect crystal, and the semilocal search for the defect's structures."]}}